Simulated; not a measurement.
{"formula": "Mg(BF4)2", "space_group": "C2/m", "property": "band gap under pressure", "method": {"name": "r²SCAN+rVV10, from cells of slightly less and more volume with the shape and atoms relaxed, at 0 K", "program": "dft", "known_error": "In our tests of r²SCAN on nine mostly stiff crystals without moments, the gap's dE/d ln V was on average 1.0 eV from the measured one and its dE/dP 7 meV per GPa, though a soft crystal's error per GPa can be many times that."}, "notes": ["Its molecules, chains or layers are only weakly bound to one another, so the modulus, and any slope per GPa, is rough.", "The remaining notes are on the crystal's structure and ground state.", "The gap of a halide in r²SCAN+rVV10 is typically 25 to 35% too narrow, by our tests."], "structure": {"cell": {"a": 9.257, "b": 5.852, "c": 4.64, "beta": 100.54}, "sites": [["Mg", "2a", 0, 0, 0], ["B", "4i", 0.1965, 0, 0.6639], ["F", "4i", 0.1537, 0, 0.3534], ["F", "4i", 0.3435, 0, 0.7425], ["F", "8j", 0.1273, 0.1894, 0.7775]], "relaxed_in": "r²SCAN+rVV10", "starting_structure": "a calculated one from the Alexandria database"}, "values": {"gap_slope_with_pressure_meV_per_GPa": 143, "gap_slope_with_log_volume_eV": -2.25, "least_direct_gap_slope_with_log_volume_eV": -2.25, "hydrostatic_bulk_modulus_GPa": 15.7}, "ground_state": {"method": "r²SCAN+rVV10", "program": "dft", "energy_above_hull_meV_per_atom": 62, "band_gap_eV": 9.25, "magnetic_order": "none"}, "notes_on_the_results": {"notes": ["With 2% less and more volume (steps of 0.02 in ln V), and the shape and atoms relaxed, the pressure changes by +0.34 and −0.29 GPa, which is a bulk modulus of 15.7 GPa. Each 1% of volume changes a by 0.36%, b by 0.63% and c by −0.03%, and the angles too.", "The r²SCAN+rVV10 gap changes by +47 meV when squeezed and by −43 meV when stretched, so dE/d ln V is −2.25 eV and dE/dP is 142.9 meV per GPa.", "The gap stays direct, so the least direct gap has nearly the same slope.", "The remaining notes are on the crystal's structure and ground state.", "The crystal lies 62 meV per atom above another structure of this formula, one built by analogy with a form of BaB₂F₈, in space group P-3m1."]}, "run_times": {"this_property": ["r²SCAN+rVV10 relaxation in a fixed cell, 9 runs (11 atoms, 324 k-points): from 7 s (1 step) to 15 s (4 steps) on 16 vCPUs (AMD EPYC), summing to 93 s.", "r²SCAN+rVV10 single point with band energies, 3 runs (11 atoms, bands at 75 k-points): from 8 s (72 k-points) to 11 s (64 k-points) on 4 vCPUs (AMD EPYC), summing to 30 s.", "Together these used 27 vCPU-minutes."]}}